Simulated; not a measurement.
{"formula": "BaZrO3", "space_group": "Pm-3m", "property": "the electronic and static permittivities, Born charges and optical vibrations at Γ", "method": {"name": "the dielectric response, starting from the crystal as relaxed in PBE", "program": "our DFT code", "run_in": "PBE", "as_run": ["Our DFT code calculated the response to a field and the vibrations at Γ by perturbation theory in PBE, for the relaxed crystal."], "by_quantity": ["birefringence: PBE, of the electrons alone, at long wavelengths; in size", "refractive index: PBE, of the electrons alone, at long wavelengths"], "in_general": "Perturbation theory gives the electronic permittivity and, except in most magnets, the Born charges. Where it can't take the ground state's functional, another stands in. Harmonic vibrations give the ions' part. Against measurements, r²SCAN's electronic permittivity was typically 5% off (HSE06's 2%), at worst 31% high or 66% low, and the top frequency 3%. Across 120 crystals, r²SCAN's static permittivity was typically 4% off below 20, and 21% above. Our DFT code gives the electrons' response and force constants. A repeat uses VASP. Our own scripts take slopes where runs give only forces or Berry phases, impose symmetry and sum rules, find the modes, and apply Gonze and Lee's formulas."}, "notes": ["Our DFT code calculated the response to a field and the vibrations at Γ by perturbation theory in PBE, for the relaxed crystal."], "values": {"electronic_permittivity": 4.87, "static_permittivity": 80.7, "refractive_index": 2.206, "birefringence": 0, "lowest_optical_vibration_at_Γ_in_cm⁻¹": 87, "highest_vibration_at_Γ_without_the_longitudinal_shift_in_cm⁻¹": 471, "highest_vibration_at_Γ_with_the_longitudinal_shift_in_cm⁻¹": 662}, "structure": {"cell": {"a": 4.227}, "sites": [["Ba", "1a", 0, 0, 0], ["Zr", "1b", 0.5, 0.5, 0.5], ["O", "3c", 0, 0.5, 0.5]], "relaxed_in": "PBE", "starting_structure": "a measured one from the Crystallography Open Database"}, "notes_on_the_results": {"notes": ["Electronic permittivity ε∞, with the ions held: 4.87. Well below the gap and above the vibrations, the mean gives a refractive index of 2.206.", "Born charges in e, as means over directions: Ba +2.74, Zr +6.11, O −2.95 (principal values −4.85, −2.00 and −2.00).", "Static permittivity, with the ions free and the cell held: 80.7. Of the 75.9 that the ions add to the mean, 51.4 comes from the vibration at 87 cm⁻¹ (kinetic energy 49% O and 42% Ba) and 22.4 from that at 181 cm⁻¹ (57% Zr and 35% O). The polar vibrations' mean frequency, weighted by what each adds and taken over inverse squares, is 100 cm⁻¹.", "Optical vibrations at Γ, without the longitudinal shift, in cm⁻¹: 87* (×3), 181* (×3), 187 (×3), 471* (×3). Those marked * are infrared-active. The lowest one's kinetic energy is 49% O and 42% Ba, and the highest one's 99% O. With the field that a long polar wave brings, the highest frequency in any direction is 662 cm⁻¹, and that vibration's kinetic energy is 87% O and 12% Zr."]}, "run_times": {"this_calculation": ["Our DFT code, PBE DFPT Γ-point phonons, permittivity and Born charges with their ground state (5 atoms, 128 k-points, 128-point k-mesh for the field's response in a reduced basis): 24 s on 4 vCPUs (Intel Xeon)."]}}